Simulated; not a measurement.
{"formula": "V6Mn5Ru", "space_group": "Immm", "property": "magnetic ground state among collinear orders", "method": {"name": "r²SCAN", "program": "dft", "known_error": "On metals of V to Ni other than oxides and halides in our tests, it told rightly whether a magnet has a net moment or is an antiferromagnet in 82 of 96, made strong magnets' net moments 14% too large on average, and gave moments to 13 of 22 that have no magnetic order. Its competing phases and elements may have used any of our builds. Put on one zero, their energies agreed within 0.13 meV per atom in nine of ten, but about one magnetic run in fifty ended in another state."}, "notes": ["The moments are spins alone, and a site's is that within a sphere whose radius is about 0.4 of its atom's shortest bond.", "A label such as V1 counts that element's sites, in the structure's order.", "The polarisation is averaged over about 0.1 eV.", "Moments that are too large can reverse the polarisation's sign, as they do in iron.", "In our tests r²SCAN made most magnetic metals' net moments too large, a few by over half. A weak moment can be several times too large, and even a large one may not be real.", "r²SCAN's large moments on V made several metals' volumes over 5% too large in our tests."], "caution": "Some of these results are doubtful; see the notes after them.", "structure": {"cell": {"a": 4.232, "b": 5.979, "c": 12.696}, "sites": [["V", "4g", 0, 0.249, 0], ["V", "8l", 0, 0.2503, 0.3334], ["Mn", "2b", 0, 0.5, 0.5], ["Mn", "4i", 0, 0, 0.1668], ["Mn", "4j", 0.5, 0, 0.3324], ["Ru", "2c", 0.5, 0.5, 0]], "relaxed_in": "r²SCAN", "starting_structure": "a calculated one from the Alexandria database"}, "values": {"magnetic_order": "ferrimagnetic", "kind_of_order_is_decided_in_this_method": true, "net_moment_μB_per_formula_unit": 0.91, "magnetisation_T": 0.066, "site_moments_μB": {"V1": -1.84, "V2": -1.92, "Mn1": 2.75, "Mn2": 2.78, "Mn3": 2.8, "Ru": 0.75}, "spin_polarisation_at_fermi_level_percent": 22, "list_of_orders": [{"order": "the ground state's order (spins opposed in all of the Mn1–V1 pairs at 2.59 Å and all of the Mn3–V2 pairs at 2.59 Å)", "energy_meV_per_magnetic_atom": 0}, {"order": "spins opposed in all of the Mn1–V1 pairs at 2.59 Å and 2/3 of the Mn3–V2 pairs at 2.59 Å (1.3 to 1.7 μB on V)", "energy_meV_per_magnetic_atom": 179}, {"order": "no moments", "energy_meV_per_magnetic_atom": 218}]}, "ground_state": {"method": "r²SCAN", "program": "dft", "energy_above_hull_meV_per_atom": 2}, "notes_on_the_results": {"notes": ["By their coarse meshes of k-points, the list's energies can be several meV off.", "Spins are opposed in all of the Mn1–V1 pairs at 2.59 Å and in all of the Mn2–V1 pairs at 2.59 Å.", "This is the lowest state found from 85 collinear starts. The list's distances and energies, per V or Mn atom, are from rougher runs with fewer k-points, on the structure relaxed from parallel spins. Some spins of a parallel start turned over by themselves, so there is no relaxed parallel state to compare with.", "The ground state leaves out spin–orbit coupling, which is strong on Ru, and can change or remove the moments, and with them the order and any gap."]}}